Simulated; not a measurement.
{"formula": "Na5Dy4Si4O16F", "space_group": "I-4", "property": "refractive index and optical absorption", "method": {"name": "r²SCAN by independent particles, moved to HSE06's gap, without excitons, local fields, phonons or spin–orbit coupling", "program": "our DFT code"}, "notes": ["The 4f electrons of Dy are held in the core, so every transition from or to them is missing, and the real crystal can absorb light below these onsets.", "The onsets share the error of HSE06's gap. In our tests on 19 crystals other than halides to which it gave over 6 eV, HSE06 missed the measured gap, mostly an edge of absorption, by 0.65 eV on average, and was usually too narrow.", "The remaining notes are on the crystal's structure and ground state.", "Dy is calculated as trivalent, with its 4f electrons held in the core, so their moment and levels are left out. Its PAW file is pslibrary's, regenerated with an added f projector that was set by agreement with VASP.", "The gap in r²SCAN is usually too narrow, but the 4f levels that are left out, above all Pr's and Tb's, can really lie inside a wide gap, and make the real one narrower still."], "values": {"refractive_index_at_long_wavelengths": 1.7, "electronic_permittivity": 2.87, "refractive_index_at_589_nm": 1.71, "birefringence_at_long_wavelengths": 0.007, "birefringence_at_589_nm": 0.007, "abbe_number": 63, "onset_of_direct_absorption_at_1_per_μm_eV": 7.01, "onset_above_band_gap_eV": 0.35, "onset_of_direct_absorption_at_10_per_μm_eV": 7.77, "direct_absorption_at_589_nm_per_μm": 0, "efficiency_of_an_ideal_solar_cell_0.5_μm_thick_by_direct_absorption_percent": 0.0}, "structure": {"cell": {"a": 11.538, "c": 5.396}, "sites": [["Na", "2a", 0, 0, 0], ["Na", "8g", 0.0891, 0.3946, 0.4897], ["Dy", "8g", 0.1155, 0.8179, 0.4759], ["Si", "8g", 0.1039, 0.247, 0.9888], ["O", "8g", 0.0336, 0.2071, 0.7414], ["O", "8g", 0.0488, 0.1853, 0.2322], ["O", "8g", 0.1097, 0.3873, 0.0179], ["O", "8g", 0.2034, 0.7636, 0.0676], ["F", "2b", 0, 0, 0.5]], "relaxed_in": "r²SCAN", "starting_structure": "a calculated one from the Materials Project"}, "ground_state": {"method": "r²SCAN", "program": "our DFT code", "energy_above_hull_meV_per_atom": 0, "magnetic_order_without_4f_moments": "none"}, "notes_on_the_results": {"notes": ["Every transition is moved up by 1.00 eV, which makes the least direct gap 6.72 eV, as in HSE06. The band gap in HSE06 is 6.66 eV, and without phonons nothing is absorbed between the two.", "The transition across r²SCAN's least direct gap, at Γ, is forbidden or nearly so: its Kane energy 2|p|²/m is under 0.01 eV. The first transition at that point whose mean Kane energy is 1 eV or more lies 0.35 eV higher.", "Some polarisation reaches 1 per μm at 6.81 eV, and at 7.11 eV all of them do, a spread of 0.30 eV. By axis, it is first reached at 7.11 eV across c and 6.81 eV along c.", "Up to 14 eV, the mean ε₂, smoothed, has a peak of 3.8 at 11.2 eV."], "on_the_method": {"known_error": "We have no test with 4f electrons held in the core, and in our tests on 54 other crystals with direct gaps over 1.2 eV, it missed the refractive index measured below the gap by 3% on average."}}, "run_times": {"this_property": ["Our DFT code, HSE06 single point with band energies (30 atoms, 24 k-points, bands at 2 k-points): 2.2 min on 16 vCPUs (AMD EPYC).", "Our DFT code, r²SCAN single point with independent-particle optics, 2 runs (30 atoms, 48 k-points): 51 s (1 k-point for the optics, 78 empty bands) and 17 min (107 empty bands) on 4 vCPUs (AMD EPYC).", "Together these used 1.8 vCPU-hours."]}}